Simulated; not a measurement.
{"formula": "Y4ZnS2", "space_group": "Cmcm", "property": "Bader charges", "method": {"name": "r²SCAN, with Bader's analysis of the density", "program": "our DFT code", "known_error": "In our tests on over 100 crystals, our DFT code's and VASP's mean charges of an element differed by 0.01 e in the median, and by about 0.3 e at most, in perchlorates, where our DFT code's match a calculation with all the electrons."}, "notes": ["Sites are numbered by element in the order of the structure's list, and are given only where an element's atoms differ by 0.05 e or more.", "A Bader charge is not an oxidation state: in a salt it's usually smaller, and in an alloy it also counts how the atoms share the space.", "Our own script averages the atoms' charges, and gives any maximum of the density on a bond between two like atoms of a non-metal or metalloid to those atoms.", "Electrons between the atoms, as in an electride, count as an atom's unless the density has a maximum there."], "structure": {"cell": {"a": 3.924, "b": 12.783, "c": 13.494}, "sites": [["Y", "4a", 0, 0, 0], ["Y", "4c", 0, 0.4406, 0.25], ["Y", "8f", 0, 0.2708, 0.6208], ["Zn", "4c", 0, 0.1133, 0.25], ["S", "8f", 0, 0.3643, 0.0594]], "relaxed_in": "r²SCAN", "starting_structure": "a calculated one from the Alexandria database"}, "values": {"mean_charges_e": {"Y": 1.44, "Zn": -2.21, "S": -1.77}, "charges_of_unlike_sites_e": {"Y1": 1.61, "Y2": 1.4, "Y3": 1.37}, "mean_basin_volumes_Å3": {"Y": 19.2, "Zn": 38.0, "S": 27.2}}, "ground_state": {"method": "r²SCAN", "program": "our DFT code", "energy_above_hull_meV_per_atom": 1, "magnetic_order": "none"}, "run_times": {"this_property": ["Our DFT code, r²SCAN single point with Bader charges (14 atoms, 324 k-points): 16 s on 16 vCPUs (AMD EPYC)."]}}